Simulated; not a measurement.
{"material": "amorphous SiO₂/largely crystalline HfO₂ with an oxide layer of 50% Mg and 50% W", "family": "dipole layers between amorphous silica and largely crystalline hafnia", "design": {"dopant": "Mg", "codopant": "W", "share": 50}, "added_cations_1e14_per_cm2": {"Mg": 3.63, "W": 3.63}, "method": "Learned potentials made this structure. NEP89 quenched the two films, and PET-MAD relaxed them, and then, with every mass set to 25 u, melted the middle of the stack at 5000 K, held it at 3200 K for 4.5 ps, cooled it to 1400 K in 9 ps and then to 100 K, and relaxed it. r²SCAN at 500 eV (PAW, Γ point, dipole correction) then relaxed it for up to 12 steps, towards 0.12 eV/Å. Atoms tagged 0 stayed where the potentials put them, and those tagged 2 moved as one body. The undoped stacks' and crystalline oxides' values were calculated beforehand in the DFT code, with the same PAW files. A threshold shift is the vacuum step of a blank, which is the same stack with a layer of HfO₂, less this stack's.", "check_against_measurements": "This method missed its check: for six elements, differences between mean shifts were 0.32 V off, where 0.25 was allowed and predicting no change gives 0.44. That supports a large change's direction, and not its size. The other quantities are unchecked. No measured shift was compared for W.", "limits": "There is no silicon channel, gate metal or fixed charge, and the layer was put at the interface by hand. The potentials have no explicit long-range electrostatics. PET-MAD's energies favour large dipoles more than r²SCAN's do, so it probably exaggerates differences between layers. The slab's free faces can set its gap. The melt's height is fixed by an assumed volume for each oxide, which the added thickness mostly repeats.", "note": "This is one small glass. Its step scatters from glass to glass by 0.6 to 1.2 V, depending on the layer, so only the mean of many is a prediction. A state's shares are as the DFT code divides it among the atoms, and another division would give other shares.", "zero_of_the_shifts": "The blank only adds HfO₂ to HfO₂, which should shift nothing, yet its vacuum step lies 0.26 ± 0.05 V from that of the stack with no layer, for an unknown cause. So the zero of these shifts is unsure by about that much, and those from the blank were mostly more negative than the measured ones. This layer's mean shift is negative from the blank and positive from the stack with no layer, so the calculation doesn't show which way it moves a threshold.", "threshold_shift_of_all_cells_V": {"mean": -0.218, "standard_error": 0.084, "cells": 128, "mean_from_the_stack_with_no_layer": 0.047}, "r2SCAN": {"vacuum_step_hafnia_less_silica_eV": -1.391, "slab_gap_eV": 2.715, "highest_filled_state_shares": {"Si": 0.0, "O": 0.94, "Hf": 0.06, "W": 0.0, "Mg": 0.0}, "lowest_empty_state_shares": {"Si": 0.0, "O": 0.36, "Hf": 0.08, "W": 0.56, "Mg": 0.0}, "threshold_shift_V": 0.23, "largest_force_left_eV_per_angstrom": 0.079, "dopants": {"Mg": {"effective_coordination_number": 4.49, "oxygen_bond_angstrom": 2.037, "share_of_its_oxygens_on_Si": 0.24, "share_of_its_oxygens_on_Hf": 0.71}, "W": {"effective_coordination_number": 4.71, "oxygen_bond_angstrom": 1.858, "share_of_its_oxygens_on_Si": 0.14, "share_of_its_oxygens_on_Hf": 0.73}}, "Si_O_Si_bridges": 45, "oxygens_on_one_Si": 6, "O_O_bonds": 0}, "structure_from_the_learned_potentials": {"cell_angstrom": [10.5, 10.5, 30.0], "elements": "Si Si O O Si O Si O Si Si O O O O O O Si O O Si O O Si O O O O O Si O O O O Si O O Si Si O O Si O Si Si O O Si Si O O O O O O Si O O O O O O O Si O O Si O Si Si O O Si O O O O O O Hf O Hf O O O Hf O O O O O O O Hf O O Hf O O O Hf O Hf Hf Hf Hf O Hf O Hf Hf O Hf O O O O O Hf O O Hf Hf O O Hf Hf O O O O O O O O O Hf Hf O O O Hf O Hf Hf W Mg Mg W O Mg O Mg W O O O O O O O O W O O O O O O", "tags": "010100001110000111011110010011111110011000011100010101100011100111101110222111122111211111221222111121221221211221212112212121111211122211211112111111111111111111111111", "positions_angstrom": [[4.026, 0.804, 6.29], [9.146, 5.408, 13.55], [7.85, 9.579, 5.444], [7.86, 6.383, 10.21], [6.425, 9.243, 6.202], [7.815, 1.216, 8.658], [9.622, 6.257, 6.12], [5.628, 2.714, 8.938], [4.439, 7.83, 12.062], [2.702, 2.53, 10.796], [1.67, 5.605, 11.666], [0.784, 2.546, 5.599], [5.471, 4.987, 5.651], [0.204, 5.222, 5.419], [9.85, 6.064, 7.738], [3.498, 7.362, 10.805], [7.162, 2.502, 9.411], [1.828, 10.017, 9.777], [6.724, 6.075, 7.712], [7.094, 5.422, 9.152], [10.47, 4.493, 9.953], [3.617, 3.797, 10.409], [0.617, 4.399, 11.446], [9.876, 7.841, 5.772], [8.093, 5.905, 5.61], [4.34, 9.454, 12.256], [2.8, 4.302, 5.539], [1.184, 4.244, 7.612], [7.479, 6.939, 11.702], [7.146, 2.257, 11.002], [1.573, 6.369, 9.162], [2.202, 2.01, 9.358], [8.098, 2.542, 13.368], [4.696, 4.014, 9.234], [5.648, 5.163, 9.842], [3.598, 0.368, 7.824], [8.024, 10.09, 8.568], [1.977, 6.84, 10.665], [5.97, 7.472, 11.726], [4.524, 2.376, 6.134], [1.084, 0.961, 5.903], [5.212, 10.276, 5.818], [9.383, 9.387, 6.014], [8.585, 9.637, 11.512], [9.852, 1.625, 15.536], [3.503, 1.404, 11.601], [1.238, 4.073, 6.0], [2.177, 0.593, 8.612], [4.113, 4.438, 7.791], [5.63, 1.531, 13.214], [6.049, 7.687, 5.803], [10.023, 6.694, 13.986], [2.629, 0.649, 5.422], [8.002, 9.475, 10.022], [7.02, 1.602, 12.482], [6.734, 9.429, 7.804], [9.28, 9.691, 7.619], [1.032, 0.646, 7.49], [7.842, 3.952, 9.022], [1.415, 3.008, 11.653], [10.086, 10.215, 11.338], [10.432, 10.447, 5.321], [4.257, 4.004, 6.234], [7.734, 0.137, 12.415], [9.952, 4.474, 12.523], [1.067, 9.614, 11.153], [1.829, 10.153, 12.503], [0.467, 5.274, 8.632], [3.424, 0.218, 12.702], [8.497, 8.143, 12.102], [0.971, 8.017, 11.144], [6.55, 6.152, 6.117], [5.504, 9.794, 23.867], [7.97, 8.375, 22.524], [2.954, 9.917, 23.98], [1.153, 2.759, 20.328], [5.762, 5.937, 16.514], [0.164, 1.071, 21.943], [1.601, 6.34, 18.283], [10.477, 9.945, 24.023], [9.806, 1.371, 23.67], [3.947, 7.071, 13.39], [0.252, 8.242, 21.987], [0.162, 1.863, 18.147], [9.573, 4.708, 23.537], [2.951, 1.557, 18.51], [4.865, 9.404, 21.528], [9.525, 8.616, 17.503], [8.779, 3.128, 20.08], [0.131, 4.959, 21.781], [3.066, 6.575, 23.908], [7.994, 4.523, 22.354], [4.078, 1.047, 20.377], [0.57, 3.034, 23.817], [8.439, 6.4, 23.998], [6.726, 9.979, 22.297], [2.768, 5.988, 16.507], [8.177, 7.283, 15.648], [5.526, 4.599, 21.935], [3.26, 9.962, 17.386], [5.534, 1.318, 22.061], [3.66, 8.229, 20.171], [4.209, 8.257, 23.419], [1.899, 3.03, 22.291], [9.955, 0.081, 17.181], [2.722, 8.284, 22.004], [1.61, 9.98, 22.374], [7.048, 8.011, 18.295], [4.261, 1.071, 23.671], [9.999, 1.618, 20.042], [10.362, 6.859, 19.479], [9.631, 8.05, 23.575], [0.379, 6.46, 23.879], [2.455, 6.42, 20.219], [2.799, 4.822, 22.064], [8.153, 5.589, 18.286], [5.787, 1.761, 24.679], [4.251, 4.977, 20.337], [4.523, 9.698, 19.026], [8.656, 2.98, 24.379], [6.935, 6.349, 22.481], [9.312, 5.082, 20.084], [8.045, 0.89, 22.949], [5.778, 4.429, 18.766], [4.328, 4.958, 23.573], [3.044, 7.36, 15.119], [5.833, 1.431, 19.282], [9.921, 10.162, 19.394], [7.416, 9.694, 20.272], [3.485, 3.035, 23.742], [2.448, 10.07, 20.43], [7.964, 0.687, 17.718], [8.083, 3.381, 16.897], [5.558, 6.787, 23.855], [2.739, 1.166, 22.15], [1.692, 6.484, 22.31], [6.346, 2.393, 17.545], [3.957, 8.799, 15.993], [6.017, 4.313, 24.359], [2.909, 4.482, 18.611], [8.943, 8.32, 19.446], [3.781, 2.998, 20.644], [6.461, 10.076, 18.463], [6.846, 2.828, 23.439], [9.826, 7.771, 15.572], [9.426, 4.927, 16.922], [1.387, 10.196, 14.661], [8.442, 2.61, 15.185], [8.002, 6.597, 20.641], [4.033, 4.583, 16.859], [1.45, 10.474, 16.664], [4.966, 1.382, 15.059], [6.388, 6.189, 18.108], [7.005, 1.629, 15.519], [4.953, 3.018, 16.343], [5.226, 0.439, 16.934], [0.146, 6.515, 16.692], [2.484, 8.216, 18.297], [9.797, 9.614, 15.251], [4.845, 6.714, 19.013], [1.909, 3.165, 16.55], [1.76, 2.962, 18.25], [3.28, 0.56, 14.274], [4.752, 6.871, 21.482], [7.742, 5.809, 12.849], [0.311, 4.526, 18.457], [1.348, 8.224, 14.866], [9.01, 4.501, 14.924]]}, "structure_after_r2SCAN": {"cell_angstrom": [10.5, 10.5, 30.0], "elements": "Si Si O O Si O Si O Si Si O O O O O O Si O O Si O O Si O O O O O Si O O O O Si O O Si Si O O Si O Si Si O O Si Si O O O O O O Si O O O O O O O Si O O Si O Si Si O O Si O O O O O O Hf O Hf O O O Hf O O O O O O O Hf O O Hf O O O Hf O Hf Hf Hf Hf O Hf O Hf Hf O Hf O O O O O Hf O O Hf Hf O O Hf Hf O O O O O O O O O Hf Hf O O O Hf O Hf Hf W Mg Mg W O Mg O Mg W O O O O O O O O W O O O O O O", "tags": "010100001110000111011110010011111110011000011100010101100011100111101110222111122111211111221222111121221221211221212112212121111211122211211112111111111111111111111111", "positions_angstrom": [[4.026, 0.804, 6.29], [9.237, 5.375, 13.544], [7.85, 9.579, 5.444], [7.924, 6.354, 10.196], [6.425, 9.243, 6.202], [7.815, 1.216, 8.658], [9.622, 6.257, 6.12], [5.628, 2.714, 8.938], [4.513, 7.794, 12.02], [2.747, 2.504, 10.786], [1.723, 5.573, 11.646], [0.784, 2.546, 5.599], [5.471, 4.987, 5.651], [0.204, 5.222, 5.419], [9.85, 6.064, 7.738], [3.541, 7.335, 10.783], [7.17, 2.508, 9.392], [1.847, 10.002, 9.764], [6.724, 6.075, 7.712], [7.119, 5.419, 9.14], [10.494, 4.483, 9.957], [3.65, 3.782, 10.412], [0.67, 4.366, 11.436], [9.876, 7.841, 5.772], [8.093, 5.905, 5.61], [4.425, 9.418, 12.212], [2.8, 4.302, 5.539], [1.184, 4.244, 7.612], [7.555, 6.914, 11.69], [7.19, 2.282, 10.984], [1.592, 6.356, 9.15], [2.215, 2.008, 9.353], [8.167, 2.533, 13.342], [4.713, 4.02, 9.229], [5.676, 5.159, 9.837], [3.598, 0.368, 7.824], [8.024, 10.09, 8.568], [2.019, 6.812, 10.65], [6.042, 7.434, 11.683], [4.524, 2.376, 6.134], [1.084, 0.961, 5.903], [5.212, 10.276, 5.818], [9.383, 9.387, 6.014], [8.631, 9.628, 11.503], [9.958, 1.576, 15.491], [3.551, 1.358, 11.56], [1.238, 4.073, 6.0], [2.177, 0.593, 8.612], [4.113, 4.438, 7.791], [5.694, 1.543, 13.176], [6.049, 7.687, 5.803], [10.15, 6.643, 13.964], [2.629, 0.649, 5.422], [8.035, 9.474, 10.02], [7.086, 1.611, 12.45], [6.734, 9.429, 7.804], [9.28, 9.691, 7.619], [1.032, 0.646, 7.49], [7.853, 3.949, 8.984], [1.467, 2.976, 11.65], [10.14, 10.188, 11.346], [10.432, 10.447, 5.321], [4.257, 4.004, 6.234], [7.789, 0.142, 12.396], [10.026, 4.421, 12.532], [1.112, 9.579, 11.144], [1.908, 10.09, 12.484], [0.467, 5.274, 8.632], [3.498, 0.171, 12.662], [8.549, 8.134, 12.093], [1.012, 7.984, 11.136], [6.55, 6.152, 6.117], [5.694, 9.714, 23.836], [8.159, 8.294, 22.494], [3.144, 9.837, 23.95], [1.34, 2.674, 20.296], [5.924, 5.872, 16.492], [0.355, 1.002, 21.918], [1.756, 6.292, 18.254], [10.667, 9.865, 23.992], [9.995, 1.291, 23.64], [4.05, 7.027, 13.353], [0.441, 8.159, 21.96], [0.304, 1.812, 18.118], [9.762, 4.628, 23.507], [3.103, 1.507, 18.476], [5.077, 9.274, 21.514], [9.713, 8.551, 17.472], [8.971, 3.054, 20.083], [0.314, 4.889, 21.75], [3.255, 6.495, 23.877], [8.183, 4.442, 22.323], [4.255, 0.994, 20.339], [0.759, 2.954, 23.786], [8.628, 6.32, 23.967], [6.915, 9.899, 22.266], [2.924, 5.955, 16.496], [8.304, 7.262, 15.615], [5.716, 4.516, 21.905], [3.404, 9.908, 17.366], [5.723, 1.238, 22.031], [3.836, 8.152, 20.141], [4.398, 8.177, 23.388], [2.088, 2.95, 22.26], [10.096, 0.028, 17.13], [2.911, 8.204, 21.974], [1.8, 9.9, 22.343], [7.218, 7.93, 18.269], [4.45, 0.991, 23.64], [10.176, 1.544, 20.019], [10.525, 6.8, 19.46], [9.82, 7.97, 23.544], [0.568, 6.38, 23.848], [2.613, 6.349, 20.188], [2.989, 4.742, 22.033], [8.325, 5.511, 18.252], [5.976, 1.681, 24.648], [4.425, 4.912, 20.313], [4.691, 9.63, 18.999], [8.846, 2.9, 24.348], [7.124, 6.269, 22.45], [9.487, 5.016, 20.069], [8.234, 0.81, 22.919], [5.946, 4.365, 18.749], [4.518, 4.878, 23.542], [3.198, 7.317, 15.098], [6.002, 1.36, 19.256], [10.096, 10.096, 19.366], [7.581, 9.64, 20.231], [3.674, 2.955, 23.711], [2.634, 9.991, 20.403], [8.108, 0.591, 17.662], [8.194, 3.306, 16.87], [5.747, 6.707, 23.824], [2.928, 1.086, 22.119], [1.882, 6.404, 22.279], [6.458, 2.299, 17.498], [4.107, 8.755, 15.972], [6.206, 4.233, 24.328], [3.068, 4.413, 18.586], [9.127, 8.264, 19.406], [3.964, 2.928, 20.627], [6.618, 9.983, 18.424], [7.036, 2.748, 23.409], [9.966, 7.706, 15.555], [9.594, 4.82, 16.906], [1.5, 10.132, 14.633], [8.536, 2.56, 15.149], [8.168, 6.522, 20.61], [4.185, 4.548, 16.831], [1.601, 10.424, 16.642], [5.067, 1.341, 15.019], [6.561, 6.107, 18.087], [7.108, 1.56, 15.474], [5.067, 2.968, 16.325], [5.363, 0.394, 16.916], [0.28, 6.423, 16.665], [2.636, 8.156, 18.28], [9.942, 9.552, 15.223], [5.011, 6.65, 18.979], [2.023, 3.128, 16.516], [1.903, 2.906, 18.218], [3.378, 0.51, 14.236], [4.903, 6.757, 21.462], [7.837, 5.792, 12.841], [0.463, 4.457, 18.456], [1.5, 8.161, 14.884], [9.084, 4.467, 14.915]]}, "run_times": ["melt and quench of 2 cells with the learned potential PET-MAD, 64 runs (168 atoms): 2,163 to 6,279 s each on 4 vCPUs (AMD EPYC, Intel Xeon).", "r²SCAN relaxation, 128 runs (168 atoms): 108 to 1,215 s each on 16 vCPUs (AMD EPYC, Intel Xeon).", "HSE06 single point, 4 runs (168 atoms): 489 to 774 s each on 16 vCPUs (AMD EPYC)."]}